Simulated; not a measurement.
{"formula": "Eu2Co2GeC", "space_group": "Immm", "property": "magnetic ground state among collinear orders", "method": {"name": "r²SCAN", "program": "dft", "known_error": "On metals of V to Ni other than oxides and halides in our tests, it told rightly whether a magnet has a net moment or is an antiferromagnet in 82 of 96, made strong magnets' net moments 14% too large on average, and gave moments to 13 of 22 that have no magnetic order. Its competing phases and elements may have used any of our builds. Put on one zero, their energies agreed within 0.13 meV per atom in nine of ten, but about one magnetic run in fifty ended in another state."}, "notes": ["The moments are spins alone, and a site's is that within a sphere whose radius is about 0.4 of its atom's shortest bond.", "r²SCAN puts Eu's filled 4f levels too high, which narrows the gap of a compound of divalent Eu or closes it, and its volume can be 5% too small. It also binds trivalent Eu too weakly, by about 0.6 eV for each Eu atom beyond its usual error, in our test against measurement. r²SCAN puts the magnetic metals Cr, Fe and Co too low in energy beside many of their compounds, so one that has been made can seem unstable, most of all where that element is among its competing phases.", "Plain r²SCAN's moments in the antiferromagnetic metals that we tested were about right where the measured ones are large, but 1 to 2 μB too high where those are about 2 μB or less. Plain r²SCAN also gives moments, small or large, to many metals that have no magnetic order."], "caution": "Some of these results are doubtful; see the notes after them.", "values": {"magnetic_order": "antiferromagnetic", "kind_of_order_is_decided_in_this_method": true, "net_moment_μB_per_formula_unit": 0.0, "site_moments_μB": {"Eu": [6.63, -6.63], "Co": [0.86, -0.86]}, "list_of_orders": [{"order": "the ground state's order (spins opposed in all of the Co–Co pairs at 3.49 Å, none at 4.00 Å, all of the Eu–Eu pairs at 3.44 Å and half at 3.77 Å)", "energy_meV_per_magnetic_atom": -11.7}, {"order": "spins opposed in all of the Co–Co pairs at 3.49 Å, all at 4.00 Å, none of the Eu–Eu pairs at 3.44 Å and half at 3.77 Å", "energy_meV_per_magnetic_atom": -7.4}, {"order": "parallel spins (0.1 μB on Co)", "energy_meV_per_magnetic_atom": 0}]}, "structure": {"cell": {"a": 4.041, "b": 6.013, "c": 9.057}, "sites": [["Eu", "4i", 0, 0, 0.3113], ["Co", "4g", 0, 0.2069, 0], ["Ge", "2b", 0, 0.5, 0.5], ["C", "2d", 0.5, 0, 0.5]], "relaxed_in": "r²SCAN", "starting_structure": "a calculated one, made by putting other elements into a structure from the Materials Project or the Crystallography Open Database and relaxing it with the learned potential PET-OMat"}, "ground_state": {"method": "r²SCAN", "program": "dft", "energy_above_hull_meV_per_atom": 62}, "notes_on_the_results": {"notes": ["By their coarse meshes of k-points, the list's energies can be several meV off.", "Co spins are parallel out to 2.49 Å, and opposed in all of the Co–Co pairs at 3.53 Å and in none at 4.04 Å. Eu spins are opposed in all of the Eu–Eu pairs at 3.42 Å and in half at 3.79 Å.", "This is the lowest state found from 11 collinear starts. The list's distances and energies, per Eu or Co atom, are from rougher runs with fewer k-points, on the structure relaxed from parallel spins. With the two compared states relaxed and with the full k-points, this state lies 15.2 meV per Eu or Co atom below parallel spins. The list leaves out further states, from +6.3 up.", "By our own fit to the orders' energies, the couplings compete. So a non-collinear order, which this search leaves out, may be lower.", "In its magnetic order, a distortion shifts atoms by up to 0.03 Å, which is averaged out in the structure that is given."]}}